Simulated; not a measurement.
{"formula": "Mg3HfPt12", "space_group": "P4/mmm", "property": "optical response and colour of a metal", "method": {"name": "r²SCAN", "program": "dft", "known_error": "In our tests on 21 metals, its reflectance near 633 nm missed the measured one by 4 percentage points in the median, but by 19 to 28 in copper, TiN and AuAl₂, and in an earlier test by 38 in VN."}, "notes": ["The spectrum is that of independent particles, without local fields or spin–orbit coupling. The free electrons' damping isn't calculated, but taken as 0.1 eV. The transitions between bands are smeared by 0.1 eV, and their lifetimes, which would smooth peaks and dips, are left out.", "A reflectance is a flat surface's at normal incidence, and the colour is that of its mirror reflection in daylight. They and ε are means over polarisations. The film is free-standing and has that mean ε, and the sunlight is AM1.5G. The sphere is far smaller than the wavelength, and a value for a range is a mean over photon energy. The dip is the lowest clear local minimum from 390 to 750 nm, and its place is only rough.", "The lowest plasmon is taken as the first energy at which ε₁ rises through zero with an ε₂ under 2, or under 5 if that zero is sharp. The strongest peak of energy loss can lie far higher. Over 8 eV ε₁ often grazes zero, so the plasmon can be many eV wide, and another zero could have counted. Its energy hasn't been tested against measurement."], "values": {"unscreened_plasma_energy_of_free_electrons_eV": 4.73, "least_unscreened_plasma_energy_over_polarisations_eV": 3.95, "polarisation_of_plasmon_and_onset": "across c", "lowest_plasmon_eV": 21.18, "interband_onset_eV": null, "reflectance_percent": {"450 nm": 65, "550 nm": 65, "633 nm": 54, "650 nm": 54}, "permittivity_at_633_nm": {"ε1": 6.7, "ε2": 25}, "dip_in_reflectance": {"wavelength_nm": 650, "reflectance_percent": 54}, "interband_ε2": {"0.5 eV": 62, "0.75 eV": 47, "1 eV": 34, "1.25 eV": 30, "1.5 eV": 27, "2 eV": 26, "3 eV": 15, "5 eV": 6.9}, "colour_CIELAB": {"L*": 83, "a*": -7, "b*": -2, "C*": 7}, "sunlight_absorbed_by_an_opaque_piece_percent": 36, "daylight_through_a_10_nm_film_percent": 12, "width_of_hyperbolic_range_eV": 0.0, "absorption_of_a_small_sphere_in_water_um2_per_um3": {"400 to 700 nm": 11, "700 to 1350 nm": 4.9}, "mean_interband_ε2_from_800_to_2500_nm": 38}, "structure": {"cell": {"a": 3.953, "c": 15.754}, "sites": [["Mg", "1a", 0, 0, 0], ["Mg", "2g", 0, 0, 0.2465], ["Hf", "1b", 0, 0, 0.5], ["Pt", "1c", 0.5, 0.5, 0], ["Pt", "1d", 0.5, 0.5, 0.5], ["Pt", "2h", 0.5, 0.5, 0.2482], ["Pt", "4i", 0, 0.5, 0.1238], ["Pt", "4i", 0, 0.5, 0.3731]], "relaxed_in": "r²SCAN", "starting_structure": "a guess, made by putting other elements into another crystal's structure, and relaxing or resizing it with learned potentials"}, "ground_state": {"method": "r²SCAN", "program": "dft", "energy_above_hull_meV_per_atom": 5, "magnetic_order": "none"}, "notes_on_the_results": {"notes": ["The free electrons' plasma energy is 4.73 eV (5.1 across c and 3.9 along c). The plasmon is given for light polarised across c, where the crystal conducts best. That polarisation's ε₁ first rises through zero at 1.71 eV, but with an ε₂ of 24 that is too damped to count as a plasmon. The lowest zero that is sharp, or has little loss, is the plasmon at 21.18 eV.", "Up to 8 eV, the mean ε₂ of the transitions between bands has a local peak of 39 at 2.2 eV. For light polarised across c, the ε₂ of the transitions between bands is already over 1 at 0.3 eV, the lowest energy that is looked at, so no onset is given. A clear window, in which it stays under 1 just above the plasmon, is looked for only where the plasmon lies under 5 eV.", "Between 0.5 and 5 eV, a small sphere of it in water absorbs with its most prominent peak at 1.83 eV, where its cross-section for each volume is 7.6 μm² per μm³ and ε is 3.2 + 23i for the polarisation that absorbs most. By 5 eV that cross-section has risen further, to 77. The sphere's plasmon needs ε₁ near −3.5 and a small ε₂.", "From 1.51 eV to 1.70 eV, ε₁ is negative for one polarisation and positive for another. But to count as hyperbolic it has to be larger in size than ε₂ in both, and no such range is 0.05 eV wide. Within that stretch it comes nearest at 1.65 eV, where ε is −1.2 + 25i across c and 1.1 + 27i along c."]}, "run_times": {"this_property": ["r²SCAN single point with independent-particle optics (16 atoms, 256 k-points, 128-point k-mesh for the optics, 279 bands, k·p interpolation between the k-points): 3.2 min on 4 vCPUs (AMD EPYC)."]}}